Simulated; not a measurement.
{"formula": "Rb3Ac2BiS6", "space_group": "C2/m", "property": "point defect", "of": {"defect": "S vacancy", "site": ["S", "8j", 0.2295, 0.3391, 0.7059]}, "method": {"name": "DD-RSH-CAM supercell at one k-point, with the atoms held where r²SCAN+rVV10 left them after a search in PBEsol, and corrected for its size", "program": "VASP 6.6.1, with our DFT code for the band gap and the permittivities, and pydefect 0.10.1 for the correction", "known_error": "Seven anion vacancies' levels were 0.2 eV from measured ones on average."}, "notes": ["Charges from +2 to −4 were calculated, in a supercell of 48 atoms whose images lie 11.8 Å apart. There, at one mean-value k-point, away from Γ, VASP relaxed 20 defect structures with PBEsol, and then, with r²SCAN+rVV10, the best at each charge that the defect held. A relaxation stops, often at its first step in the second functional, once it is predicted to gain under 4 meV more in the first or 8 meV in the second, and that gain is counted. One that runs out of steps may have up to 50 meV left. The size correction (after Kumagai and Oba) uses a static permittivity of 9 to 22 by axis. Of two sites it is on the one that is lowest at a charge of +2, by 0.06 eV in PBEsol. Its other charges were started only there, and on another site its levels may differ.", "VASP then ran DD-RSH-CAM on seven of the defect's structures and on the perfect cell, with the atoms held. Those are the states that were stable in r²SCAN or might become so, and the hybrid hasn't tested any other charge. The valence-band top is the perfect cell's highest level, moved by r²SCAN's step from its k-point to the true top, and the gap of 4.3 eV is DD-RSH-CAM's by our DFT code. These values leave out spin–orbit coupling, which narrows the ground state's gap by 0.53 eV. DD-RSH-CAM's share of exact exchange falls from 100% at short range to 21% at long range, which is the inverse of the crystal's electronic permittivity, and is half way between at 0.4 Å.", "The remaining notes are on the crystal's structure and ground state.", "Without spin–orbit coupling, the gap in r²SCAN+rVV10 of a compound of Pb, Bi or Po can be far wider than the real one, as it is in PbTe and Bi₂Te₃.", "With spin–orbit coupling a gap in r²SCAN+rVV10 is usually too narrow, so it needn't be nearer the real one than the gap without."], "caution": "Some of these results are doubtful; see the notes after them.", "values": {"host_band_gap_eV": 4.34, "stable_charges": null, "transition_levels": [{"charges": "+2/0", "above_valence_band_eV": 2.34, "below_conduction_band_eV": 2.0}]}, "structure": {"cell": {"a": 7.508, "b": 13.004, "c": 8.04, "beta": 108.14}, "sites": [["Rb", "2a", 0, 0, 0], ["Rb", "4g", 0, 0.3337, 0], ["Bi", "2d", 0, 0.5, 0.5], ["Ac", "4h", 0, 0.1667, 0.5], ["S", "4i", 0.2467, 0, 0.7055], ["S", "8j", 0.2295, 0.3391, 0.7059]], "relaxed_in": "r²SCAN+rVV10", "starting_structure": "a calculated one from the Alexandria database"}, "ground_state": {"method": "r²SCAN+rVV10", "program": "our DFT code", "energy_above_hull_meV_per_atom": 3, "magnetic_order": "none"}, "notes_on_the_results": {"notes": ["The study in r²SCAN has these doubts. The closed shell at a charge of −2 came out unstable beside a stable open one, from whose structure it wasn't started. So a lower form or spin of it may have been missed, and its energy and levels aren't settled. A charge more negative than −2 would be unusual for this defect, and isn't counted. Whether a charge more negative than −2 is stable isn't known, since that turns on an energy that this method can't give. The hybrid ran only on its structures, so a level beside a charge of −2 and −3 isn't settled here either.", "As the Fermi level rises through the gap, the defect's charge seems to go from +2 to 0, then −3, then −4. (+2/0) lies 2.34 eV above the valence-band top and 2.00 eV below the conduction-band bottom. It takes more than one electron at once, but there the charge +1 lies 0.04 eV higher, so near that a negative U isn't shown. (0/−3) isn't settled, and came out 3.09 eV above the valence-band top and 1.25 eV below the conduction-band bottom. It takes more than one electron at once (negative U), and there the charge −1 lies 0.39 eV higher and −2 lies 0.65 eV higher. (−3/−4) isn't settled, and came out 3.62 eV above the valence-band top and 0.71 eV below the conduction-band bottom.", "Counting from the valence-band top, the study from r²SCAN+rVV10's energies, in HSE06's gap of 3.8 eV, has (+2/+1) at 1.83 eV; (+1/0) at 1.97 eV; (0/−3) at 2.75 eV; (−3/−4) at 3.23 eV. That puts (+2/+1) 1.93 eV, (+1/0) 1.79 eV, (0/−3) 1.00 eV and (−3/−4) 0.53 eV below HSE06's conduction-band bottom. Not all of that study's levels are settled.", "At a charge of +2, its nearest Bi (at first 2.88 Å away) moves about 0.25 Å outwards, its 2 nearest Ac (at first 2.99 Å away) move about 0.25 Å outwards, and its 3 nearest Rb (at first 3.33 to 3.43 Å away) move about 0.1 Å outwards. At a charge of 0, its nearest Bi (at first 2.88 Å away) moves about 0.4 Å inwards, its 2 nearest Ac (at first 2.99 Å away) move about 0.1 Å outwards, and its 3 nearest Rb (at first 3.33 to 3.43 Å away) move about 0.05 Å outwards. At a charge of −3, with one unpaired electron and 83% of the atoms' spin on one Bi, one Bi atom nearby moves 2.8 Å, into the empty site, and then has 2 Ac at 3.34 Å and 3 Rb at 3.42 to 3.57 Å. At a charge of −4, one Bi atom nearby moves 2.8 Å, into the empty site, and then has 2 Ac at 3.19 Å and 3 Rb at 3.37 to 3.58 Å.", "At a charge of −4 at least one starting structure didn't settle, or rearranged the whole cell, and is left out. At a charge of −3 or −4 the defect has more electrons than its kind usually holds. The extra electrons may be trapped on the host's atoms beside it, and no run shows whether they would be lower if trapped far away.", "At a charge of −3 and −4 it has in effect become Bi on S's site beside a vacancy of Bi. No barrier to that change was calculated, so a plain vacancy may persist, with other levels. Only the nearest neighbours are listed, so longer bonds may be left out."]}, "run_times": {"this_property": ["Our DFT code, r²SCAN DFPT permittivity and Born charges with their ground state (12 atoms, 3×3×3 k-mesh, 4×4×4 k-mesh for the field's response in a reduced basis, 384-point k-mesh for the sum of the electric susceptibility): 98 s on 16 vCPUs (AMD EPYC).", "Our DFT code, RPA@r²SCAN dielectric matrix at one q-point with its ground state (12 atoms, 1 k-point, 1,556 empty bands, 150 eV screening cutoff): 16 s on 16 vCPUs (AMD EPYC).", "Our DFT code, DD-RSH-CAM single point (12 atoms, 18 k-points): 96 s on 16 vCPUs (Intel Xeon).", "Our DFT code, DD-RSH-CAM's screened stand-in single point with band energies (12 atoms, 18 k-points, bands at 6 k-points): 5.1 min on 16 vCPUs (Intel Xeon).", "Our DFT code, r²SCAN single point, 2 runs (12 atoms): 9 s (3×3×3 k-mesh) and 23 s (5×5×5 k-mesh) on 4 vCPUs (AMD EPYC).", "Our DFT code, r²SCAN single point with band energies, 3 runs (12 atoms, 3×3×3 k-mesh): from 13 s (bands at 75 k-points) to 14 s (bands at 78 k-points) on 16 vCPUs (AMD EPYC), summing to 40 s.", "Our DFT code, r²SCAN single point with band energies (12 atoms, 63 k-points, bands at 4 k-points): 28 s on 4 vCPUs (AMD EPYC).", "Our DFT code, HSE06 single point with band energies (12 atoms, 18 k-points, bands at 6 k-points): 3.9 min on 16 vCPUs (AMD EPYC).", "Our DFT code, r²SCAN DFPT Γ-point phonons, permittivity and Born charges with their ground state (12 atoms, 3×3×3 k-mesh, 4×4×4 k-mesh for the field's response in a reduced basis, 384-point k-mesh for the sum of the electric susceptibility): 3.8 min on 16 vCPUs (AMD EPYC).", "pydefect, finite-size charge corrections, 29 runs: 2 to 3 s each on 4 vCPUs (AMD EPYC), summing to 60 s.", "Its runs, timed or not, include those on the perfect crystal, and the semilocal search for the defect's structures."]}}